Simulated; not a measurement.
{"formula": "CuGeO3", "space_group": "R-3", "property": "band gap and magnetic moments under pressure", "method": {"name": "r²SCAN, from cells of slightly less and more volume with the shape and atoms relaxed, at 0 K", "program": "dft", "known_error": "In our tests of r²SCAN on nine mostly stiff crystals without moments, the gap's dE/d ln V was on average 1.0 eV from the measured one and its dE/dP 7 meV per GPa, though a soft crystal's error per GPa can be many times that, and those tests say nothing of a magnet's slopes."}, "notes": ["The remaining notes are on the crystal's structure and ground state.", "r²SCAN can choose the wrong magnetic order, or give one to a crystal that really has none."], "caution": "Some of these results are doubtful; see the notes after them.", "values": {"gap_slope_with_pressure_meV_per_GPa": -3.1, "gap_slope_with_log_volume_eV": 0.23, "least_direct_gap_slope_with_log_volume_eV": -0.3, "log_moment_slope_with_log_volume": -0.02, "hydrostatic_bulk_modulus_GPa": 74.2}, "measured": ["Measured on CuGeO3 (Pmma): bulk modulus 40 GPa (energy-dispersive synchrotron X-ray diffraction).", "Measured on CuGeO3 (orthorhombic, Pmma): bulk modulus 39.5 GPa (hydrostatic pressure medium, high-pressure X-ray diffraction)."], "structure": {"cell": {"a": 14.899, "c": 7.979}, "sites": [["Cu", "18f", 0.0097, 0.4101, 0.4478], ["Ge", "18f", 0.0411, 0.8207, 0.5358], ["O", "18f", 0.0104, 0.7073, 0.4228], ["O", "18f", 0.0472, 0.5475, 0.3737], ["O", "18f", 0.0733, 0.1826, 0.4002]], "relaxed_in": "r²SCAN", "starting_structure": "a calculated one from the Materials Cloud three-dimensional crystals database, as copied in the data set Massive Atomic Diversity"}, "ground_state": {"method": "r²SCAN", "program": "dft", "energy_above_hull_meV_per_atom": 53, "band_gap_eV": 1.76, "magnetic_order": "antiferromagnetic"}, "notes_on_the_results": {"notes": ["With 2% less and more volume (steps of 0.02 in ln V), and the shape and atoms relaxed, in the same magnetic order, the pressure changes by +1.51 and −1.46 GPa, which is a bulk modulus of 74.2 GPa. Each 1% of volume changes a by 0.33% and c by 0.35%.", "The r²SCAN gap changes by −6 meV when squeezed and by +4 meV when stretched, so dE/d ln V is 0.23 eV and dE/dP is −3.1 meV per GPa.", "The least direct gap changes by +5 meV when squeezed and by −7 meV when stretched, so its dE/d ln V is −0.30 eV and its dE/dP is 4.0 meV per GPa.", "The integral of the spin density's size, which is 0.18 μB per atom, changes by +0.04% when squeezed and by −0.02% when stretched, so d ln m/d ln V is −0.02.", "A slope of under 1 eV in the volume is within the method's error, so even its sign is unsure.", "The remaining notes are on the crystal's structure and ground state.", "Another structure of this formula, a measured one (COD 1539510) in space group Pmma, lies 17 meV per atom below the crystal.", "Without a U, the gap in r²SCAN of a compound with moments on an open d shell can be several times too narrow."]}, "run_times": {"this_property": ["r²SCAN relaxation in a fixed cell, 5 runs (60 atoms, 54 k-points, spin-polarised): from 2.9 min (2 steps) to 17 min (5 steps) on 16 vCPUs (AMD EPYC), summing to 40 min.", "r²SCAN single point with band energies, 3 runs (60 atoms, 54 k-points, bands at 30 k-points, spin-polarised): 3.4 to 5.8 min each on 16 vCPUs (AMD EPYC), summing to 14 min.", "Together these used 14 vCPU-hours."]}}